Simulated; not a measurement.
{"formula": "AcH(CN2)", "space_group": "Cmcm", "property": "effective masses", "method": {"name": "r²SCAN without spin–orbit coupling or phonons, as the bare bands' conductivity masses, averaged over each edge's carriers at 300 K", "program": "The DFT code and BoltzTraP2 26.3.1", "known_error": "In our tests against HSE06 with spin–orbit coupling, r²SCAN's mean masses were 8% off for the electrons of 12 semiconductors and 13% off for the holes of nine, which were mostly too light."}, "notes": ["A carrier's mass is the harmonic mean over directions.", "The distance to the next band is the least at one k-point, among the states within 0.1 eV of the edge.", "Spin–orbit coupling on its heavy atoms can change the masses markedly.", "Coordinates of k are in the reciprocal axes of the conventional cell.", "The remaining notes are on the crystal's structure and ground state.", "Another structure of this formula may hold other molecules, as an isomer does, and then isn't a form of the same compound.", "The gap in r²SCAN is typically 20 to 30% too narrow, by our tests."], "structure": {"cell": {"a": 4.095, "b": 8.945, "c": 7.943}, "sites": [["Ac", "4c", 0, 0.2825, 0.25], ["C", "4a", 0, 0, 0], ["N", "8f", 0, 0.1296, 0.55], ["H", "4c", 0, 0.5824, 0.25]], "relaxed_in": "r²SCAN", "starting_structure": "a calculated one from the Alexandria database"}, "values": {"electron_mass_mₑ": 0.88, "electron_masses_by_direction_mₑ": {"along c": 0.73, "along b": 0.94, "along a": 1.0}, "electron_density_of_states_mass_mₑ": 1.3, "effective_density_of_conduction_states_at_300_K_per_cm3": 3.8e+19, "conduction_bottom_at": "near k = (0.23, 1, 0)", "distance_to_the_next_conduction_band_eV": 0.29, "hole_mass_mₑ": 1.5, "hole_masses_by_direction_mₑ": {"along a": 0.98, "along b": 1.8, "along c": 2.3}, "hole_density_of_states_mass_mₑ": 4.9, "effective_density_of_valence_states_at_300_K_per_cm3": 2.7e+20, "valence_top_at": "near k = (0.28, 0.98, 0.3)", "distance_to_the_next_valence_band_eV": 0.0}, "ground_state": {"method": "r²SCAN", "program": "dft", "energy_above_hull_meV_per_atom": 10, "magnetic_order": "none"}, "notes_on_the_results": {"notes": ["The remaining notes are on the crystal's structure and ground state.", "The crystal lies 10 meV per atom above another structure of this formula, one built by analogy with a form of LaCN₂Cl, in space group P2_1/m."]}, "run_times": {"this_property": ["r²SCAN single point with band energies, 2 runs (10 atoms, 81 k-points): 7 s (bands at 2 k-points) and 12 s (bands at 75 k-points) on 4 vCPUs (Intel Xeon).", "r²SCAN single point with band energies, 4 runs (10 atoms, 81 k-points): from 9 s (bands at 243 k-points) to 34 s (bands at 320 k-points) on 16 vCPUs (Intel Xeon), summing to 67 s.", "BoltzTraP2, band interpolation and Boltzmann transport (10 atoms, 5 bands, 550 irreducible k-points): 9 s on 4 vCPUs (AMD EPYC).", "Together these used 20 vCPU-minutes."]}}